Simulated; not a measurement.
{"formula": "YNiGa", "space_group": "Pnma", "property": "relaxed structure and formation energy", "method": {"name": "r²SCAN", "program": "dft", "known_error": "On alloys and other crystals with few anions or none in our tests, it missed measured formation enthalpies by 0.05 eV per atom and volumes by 1.5% on average. Its competing phases and elements may have used one too. Put on one zero, their energies agreed within 0.13 meV per atom in nine of ten, but about one magnetic run in fifty ended in another state."}, "notes": ["A learned potential took the relaxation's first steps, and DFT finished it. No distortion of lower symmetry was looked for, except any that an order of spins or orbitals brings, so the crystal may be unstable against one.", "The hull is built from a list of measured and predicted phases of these elements, in the same method. Most of those were relaxed by a learned potential and then loosely by DFT, which in a few left the potential's cell as it was.", "In our tests the cohesive energies of 22 transition metals missed by 0.4 eV per atom on average, and a compound carries its elements' errors in proportion.", "The states at the Fermi level are averaged over about 0.1 eV."], "structure": {"cell": {"a": 6.901, "b": 4.292, "c": 7.221}, "sites": [["Y", "4c", 0.0163, 0.25, 0.199], ["Ni", "4c", 0.298, 0.25, 0.9108], ["Ga", "4c", 0.182, 0.25, 0.582]], "relaxed_in": "r²SCAN", "before_relaxation": {"source": "a calculated one from the Materials Project", "space_group": "Pnma", "cell": {"a": 6.902, "b": 4.303, "c": 7.193}, "sites": [["Y", "4c", 0.0169, 0.25, 0.1987], ["Ni", "4c", 0.2986, 0.25, 0.9103], ["Ga", "4c", 0.1819, 0.25, 0.5822]]}}, "values": {"formation_energy_eV_per_atom": -0.658, "energy_above_hull_meV_per_atom": 0, "cohesive_energy_eV_per_atom": 4.53, "band_gap_eV": 0.0, "states_at_fermi_level_per_eV_per_atom": 0.6, "unenhanced_sommerfeld_coefficient_mJ_per_K2_per_mol_of_atoms": 1.41, "density_g_per_cm3": 6.75, "volume_Å3_per_atom": 17.82, "magnetic_order": "none", "dimensions_of_bonding": 3, "is_polar": false, "nearest_neighbours_Å": {"Ni–Ga": 2.48, "Y–Ni": 2.85}, "neighbours": {"Y": "6 Ni at 2.85 to 3.19 Å, 6 Ga at 2.99 to 3.11 Å and 4 Y (2 at 3.53 and 2 at 3.59 Å)", "Ni": "4 Ga (2 at 2.48, 1 at 2.51 and 1 at 2.65 Å) and 6 Y at 2.85 to 3.19 Å", "Ga": "4 Ni (2 at 2.48, 1 at 2.51 and 1 at 2.65 Å) and 6 Y at 2.99 to 3.11 Å"}, "shortest_distances_of_other_pairs_Å": {"Ga–Ga": 3.51, "Ni–Ni": 3.75}, "lowest_mixture_of_other_formulas": [{"formula": "Y3Ni6Ga2", "space_group": "Im-3m", "share_of_atoms": 0.524, "formation_energy_eV_per_atom": -0.524, "structure_is_from": "the Materials Project"}, {"formula": "Y2NiGa3", "space_group": "P6_3/mmc", "share_of_atoms": 0.286, "formation_energy_eV_per_atom": -0.737, "structure_is_by_analogy": true}, {"formula": "YGa", "space_group": "Cmcm", "share_of_atoms": 0.191, "formation_energy_eV_per_atom": -0.764, "structure_is_from": "the Materials Project"}], "energy_above_that_mixture_meV_per_atom": -27}, "notes_on_the_results": {"notes": ["The formation energy is relative to hcp Y (ferromagnetic in r²SCAN, unlike the real metal; the moments lower it by about 40 meV per atom), ferromagnetic fcc Ni and α-Ga.", "Learned potentials relaxed some other structures of this formula and put them higher, and DFT didn't calculate them, so one may still be lower. The nearest are in space groups P-62m and C2/m, and are estimated to lie about 35 and 40 meV per atom higher.", "The relaxed crystal is itself among the listed phases, one from the Materials Project, and the Materials Project or the COD lists a sample in its space group.", "No lower state came from starting with parallel or opposed spins."]}, "run_times": {"relaxation_and_ground_state": ["r²SCAN single point, 9 runs (12 atoms): from 14 s (160 k-points, light settings) to 34 s (160 k-points, spin-polarised, light settings) on 4 vCPUs (AMD EPYC), summing to 3.3 min.", "r²SCAN single point, 3 runs (spin-polarised, light settings): from 10 s (12 atoms, 160 k-points) to 25 s (24 atoms, 96 k-points) on 16 vCPUs (AMD EPYC), summing to 60 s.", "r²SCAN relaxation (12 atoms, 200 k-points, 6 steps): 14 s on 16 vCPUs (AMD EPYC).", "r²SCAN single point with band energies (12 atoms, 224 k-points, bands at 198 k-points): 13 s on 16 vCPUs (Intel Xeon).", "Together these used 36 vCPU-minutes."]}}